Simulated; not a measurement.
{"formula": "Ca2Zn2Sn", "space_group": "Cmmm", "property": "orbital make-up of the electronic states", "method": {"name": "r²SCAN, with Löwdin's projections of the states", "program": "our DFT code", "known_error": "In our tests on 61 crystals, our DFT code and VASP agreed within 0.05 eV on a centre and 1 point on a share nine times in ten, but another choice of orbitals often changes a share by 10 to 60% of itself, and typically moves a centre by 0.1 eV, or by 0.3 for an early metal's d and 0.7 for a metal's p."}, "notes": ["Our DFT code projects the states on free atoms' orbitals, made orthogonal by Löwdin's method, and our own script averages over energy, so counts and shares are approximate.", "A shell's centre is the mean energy of the middle 80% of its filled states, over all its element's atoms, and its marks are the means around their 10% and 90% points. Its count includes its share of the bonds, so a formally empty shell has one too.", "In our tests against measurement (in arXiv:1505.05245 and arXiv:2007.11150), r²SCAN put the d states of Zn and Cd 1.6 to 3.2 eV too high.", "Energies are from the Fermi level, and states are counted down to −17 eV. A shell may have gaps between its marks, so its centre is a mean and needn't be a level. Weight in a distant band can pull a mark far out, and the centre too.", "Densities of states are of both spins, and are converged to about 5%, except beside narrow peaks and in dips. Those at the Fermi level are averaged over about 0.1 eV, so beside a steep edge they take in its tail.", "The rest of the states lies in shells that aren't named, such as most elements' outer s, or in no orbital, as between the atoms. Most metals' empty p shells aren't projected on, so their neighbours' counts and shares take in part of that weight.", "The empty d shell of Ca is projected on for the shares, and not for the counts.", "The d shell of Ca is wide enough to take in part of the neighbours' states, so its weight at the Fermi level can be too high.", "These states are calculated without spin–orbit coupling, which would split Sn 5p."], "structure": {"cell": {"a": 4.569, "b": 13.943, "c": 3.702}, "sites": [["Ca", "4i", 0, 0.1207, 0], ["Zn", "4j", 0, 0.2938, 0.5], ["Sn", "2c", 0.5, 0, 0.5]], "relaxed_in": "r²SCAN", "starting_structure": "a calculated one from the Alexandria database"}, "values": {"filled_shells": {"Zn 3d": {"electrons_per_atom": 10.0, "centre_eV": -7.57, "lower_mark_eV": -7.9, "upper_mark_eV": -7.2}, "Sn 5s": {"electrons_per_atom": 1.7, "centre_eV": -7.22, "lower_mark_eV": -8.5, "upper_mark_eV": -3.6}, "Sn 5p": {"electrons_per_atom": 3.9, "centre_eV": -2.01, "lower_mark_eV": -4.4, "upper_mark_eV": -0.7}}, "states_at_the_fermi_level_per_eV_per_atom": 0.38, "mean_states_per_eV_per_atom_in_ranges_from_the_fermi_level": {"−1.5 to 0 eV": 0.46, "−0.3 to 0 eV": 0.34, "0 to 0.3 eV": 0.45, "0 to 1.5 eV": 0.46}, "shares_at_the_fermi_level_percent": {"Ca 3d": 44, "Sn 5p": 18, "Sn 5s": 2, "Zn 3d": 1, "the rest": 36}, "states_at_the_fermi_level_per_eV_per_atom_of_its_element": {"Ca 3d": 0.41, "Zn 3d": 0.005, "Sn 5s": 0.038, "Sn 5p": 0.33}}, "ground_state": {"method": "r²SCAN", "program": "our DFT code", "energy_above_hull_meV_per_atom": 65, "magnetic_order": "none"}, "notes_on_the_results": {"notes": ["Within 1.5 eV of the Fermi level the density of states, per eV and atom and averaged over about 0.1 eV, is highest (0.65) at −1.25 eV. Within 1.5 eV of the Fermi level it is lowest (0.32) at −0.25 eV."]}, "run_times": {"this_property": ["Our DFT code, r²SCAN single point with density of states, 2 runs (5 atoms, 640 k-points, 4,050-point k-mesh for the density of states): 18 to 19 s each on 16 vCPUs (AMD EPYC).", "Of these, the runs added for the analysis of the shells (methods run: r²SCAN) used 5.1 vCPU-minutes.", "Of these, the runs added for the analysis of the Fermi level (methods run: r²SCAN) used 4.8 vCPU-minutes.", "A calculation may also rest on runs that weren't added for it."]}}